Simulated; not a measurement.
{"formula": "Si3P4", "space_group": "P-43m", "property": "point defect", "of": {"defect": "S on P's site"}, "method": {"name": "r²SCAN supercell at one k-point, searched from several starting structures in PBEsol, corrected for its size, and set against HSE06's band edges", "program": "VASP 6.6.1, with our DFT code for the band edges and the permittivity, and pydefect 0.10.1 for the correction"}, "notes": ["Charges from +1 to −1 were calculated, in a supercell of 56 atoms whose images lie 10.2 Å apart. There, at one mean-value k-point, away from Γ, VASP relaxed ten defect structures with PBEsol, and then, with r²SCAN, the best at each charge that the defect held. A relaxation stops, often at its first step in the second functional, once it is predicted to gain under 4 meV more in the first or 8 meV in the second, and that gain is counted. One that runs out of steps may have up to 50 meV left. The size correction (after Kumagai and Oba) uses a static permittivity of 13.1.", "Only the nearest neighbours are listed, so longer bonds may be left out."], "caution": "Some of these results are doubtful; see the notes after them.", "values": {"host_band_gap_eV": 1.02, "stable_charges": [1, 0], "further_charges_may_be_stable": true, "transition_levels": [{"charges": "+1/0", "above_valence_band_eV": 0.97, "below_conduction_band_eV": 0.04, "kind": "shallow donor"}], "formation_energy_with_fermi_level_at_valence_band_top_eV": {"+1": 0.12, "0": 1.09}, "formation_energy_with_fermi_level_in_mid_gap_eV": 0.63, "growth_for_these_energies": {"favours_the_defect": "most", "chemical_potentials_from_elements_at_0_K_eV": {"S": -1.01, "P": -0.11}, "in_equilibrium_with": ["the phases into which the crystal would decompose, in its place", "solid SiP₂ from the Materials Project", "solid SiS₂ from the Materials Project"]}}, "structure": {"cell": {"a": 5.083}, "sites": [["Si", "3c", 0, 0.5, 0.5], ["P", "4e", 0.2274, 0.2274, 0.2274]], "relaxed_in": "r²SCAN", "starting_structure": "a calculated one from the Alexandria database"}, "ground_state": {"method": "r²SCAN", "program": "our DFT code", "energy_above_hull_meV_per_atom": 31, "magnetic_order": "none"}, "notes_on_the_results": {"notes": ["Aligned by the mean electrostatic potential, HSE06's valence-band top lies 0.31 eV below r²SCAN's, and its conduction-band bottom 0.08 eV above r²SCAN's, whose gap is 0.63 eV with the supercell's settings. Unless it is said below, a deep level stays put while those edges move, so its depth changes by that edge's shift.", "The level (+1/0) is shallow: no deeper state of its electron was found by a search that began in PBEsol, and a hydrogen-like model with a calculated band mass of 0.54 free-electron masses binds it by roughly 0.043 eV.", "At a charge of +1, it has 3 Si at 2.29 Å, where P had 3 Si at 2.27 Å.", "These energies put the crystal 31 meV per atom above its competing phases of other formulas, so it is taken as level with them, which narrows the chemical potentials' range or fixes them.", "At a charge of −1 the extra electrons spread widely from each of the search's usual starting structures that settled in PBEsol, whose conduction band lies too low. So four distorted starting structures were relaxed again at a k-point where that band lies 0.56 eV higher. The lowest structure that kept those electrons localised gave no such state back at the usual k-point, with its atoms held. A DX centre isn't ruled out.", "The remaining notes are on the crystal's structure and ground state.", "At its size, the gap in r²SCAN is typically 20 to 40% too narrow, by our tests, and can be under half the real one."], "on_the_method": {"known_error": "Twenty donors' levels were 0.15 eV from measured ones on average, but the seven deeper than 0.1 eV were 0.4 off and the worst 1.4; formation energies were 0.5 eV off for Schottky and Frenkel pairs, nearly all in halides, and a like calculation of neutral oxygen vacancies was 0.8 eV off."}}, "run_times": {"this_property": ["Our DFT code, r²SCAN single point (7 atoms, 5×5×5 k-mesh): 3 s on 4 vCPUs (Intel Xeon 6975P-C).", "Our DFT code, HSE06 single point with band energies (7 atoms, 108 k-points, bands at 2 k-points): 15 s on 16 vCPUs (AMD EPYC).", "Our DFT code, r²SCAN single point with band energies (7 atoms, 128 k-points, bands at 4 k-points): 4 s on 4 vCPUs (AMD EPYC).", "Our DFT code, r²SCAN DFPT Γ-point phonons, permittivity and Born charges with their ground state (7 atoms, 500 k-points, 14×14×14 k-mesh for the density and further k-points of its own for the field's response): 45 s on 16 vCPUs (AMD EPYC).", "pydefect, finite-size charge corrections, 10 runs: 2 s each on 4 vCPUs (AMD EPYC), summing to 20 s.", "Its runs, timed or not, include those on the perfect crystal, and any on an element, but not those behind its hull of competing phases."]}}